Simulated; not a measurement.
{"formula": "EuAu2Ge2", "space_group": "I4/mmm", "property": "orbital make-up of the electronic states", "method": {"name": "r²SCAN, with Löwdin's projections of the states", "program": "our DFT code", "known_error": "In our tests on 61 crystals, our DFT code and VASP agreed within 0.05 eV on a centre and 1 point on a share nine times in ten, but another choice of orbitals often changes a share by 10 to 60% of itself, and typically moves a centre by 0.1 eV, or by 0.3 for an early metal's d and 0.7 for a metal's p."}, "notes": ["Our DFT code projects the states on free atoms' orbitals, made orthogonal by Löwdin's method, and our own script averages over energy, so counts and shares are approximate.", "A shell's centre is the mean energy of the middle 80% of its filled states, over all its element's atoms, and its marks are the means around their 10% and 90% points. Its count includes its share of the bonds, so a formally empty shell has one too.", "Energies are from the Fermi level, and states are counted down to −12 eV, or −17 for Eu 5d, Ge 4s and Ge 4p. A shell may have gaps between its marks, so its centre is a mean and needn't be a level. Weight in a distant band can pull a mark far out, and the centre too.", "Densities of states are of both spins, and are converged to about 5%, except beside narrow peaks and in dips. Those at the Fermi level are averaged over about 0.1 eV, so beside a steep edge they take in its tail.", "The rest of the states lies in shells that aren't named, such as most elements' outer s, or in no orbital, as between the atoms. Most metals' empty p shells aren't projected on, so their neighbours' counts and shares take in part of that weight.", "The d shell of Eu is wide enough to take in part of the neighbours' states, so its weight in the filled states and at the Fermi level can be too high.", "These states are calculated without spin–orbit coupling, which would split Au 5d and Eu 4f.", "The remaining notes are on the crystal's structure and ground state.", "r²SCAN puts Eu's filled 4f levels too high, which narrows the gap of a compound of divalent Eu or closes it, and its volume can be 5% too small.", "r²SCAN can choose the wrong magnetic order in a metal."], "structure": {"cell": {"a": 4.477, "c": 10.39}, "sites": [["Eu", "2a", 0, 0, 0], ["Au", "4d", 0, 0.5, 0.25], ["Ge", "4e", 0, 0, 0.3817]], "relaxed_in": "r²SCAN", "starting_structure": "a calculated one from the Materials Project"}, "values": {"filled_shells": {"Eu 5d": {"electrons_per_atom": 1.7, "centre_eV": -3.5, "lower_mark_eV": -9.8, "upper_mark_eV": -0.5}, "Eu 4f": {"electrons_per_atom": 6.8, "centre_eV": -0.36, "lower_mark_eV": -0.5, "upper_mark_eV": -0.2}, "Au 5d": {"electrons_per_atom": 9.6, "centre_eV": -5.09, "lower_mark_eV": -6.4, "upper_mark_eV": -3.3}, "Ge 4s": {"electrons_per_atom": 1.4, "centre_eV": -9.0, "lower_mark_eV": -11.1, "upper_mark_eV": -2.3}, "Ge 4p": {"electrons_per_atom": 3.0, "centre_eV": -3.62, "lower_mark_eV": -7.1, "upper_mark_eV": -0.8}}, "states_at_the_fermi_level_per_eV_per_atom": 0.44, "mean_states_per_eV_per_atom_in_ranges_from_the_fermi_level": {"−1.5 to 0 eV": 1.32, "−0.3 to 0 eV": 1.31, "0 to 0.3 eV": 0.37, "0 to 1.5 eV": 0.27}, "shares_at_the_fermi_level_percent": {"Eu 4f": 34, "Ge 4p": 28, "Eu 5d": 16, "Au 5d": 9, "Ge 4s": 4, "the rest": 9}, "states_at_the_fermi_level_per_eV_per_atom_of_its_element": {"Eu 5d": 0.35, "Eu 4f": 0.74, "Au 5d": 0.097, "Ge 4s": 0.049, "Ge 4p": 0.31}}, "ground_state": {"method": "r²SCAN", "program": "our DFT code", "energy_above_hull_meV_per_atom": 0, "magnetic_order": "antiferromagnetic"}, "notes_on_the_results": {"notes": ["Within 1.5 eV of the Fermi level the density of states, per eV and atom and averaged over about 0.1 eV, is highest (5.29) at −0.35 eV. It stays above half of that from −0.47 to −0.23 eV. Within 1.5 eV of the Fermi level it is lowest (0.20) at the upper end of that range.", "The remaining notes are on the crystal's structure and ground state.", "Spin–orbit coupling takes the ground state's density of states at the Fermi level from 0.44 to 0.55 per eV per atom."]}, "run_times": {"this_property": ["Our DFT code, r²SCAN single point with density of states (10 atoms, 9×9×9 k-mesh, 16×16×16 k-mesh for the density of states, spin-polarised): 4.3 min on 16 vCPUs (AMD EPYC)."]}}